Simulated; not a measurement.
{"formula": "Ca2Zn3AlGe4", "space_group": "P-4m2", "property": "orbital make-up of the electronic states", "method": {"name": "r²SCAN, with Löwdin's projections of the states", "program": "our DFT code", "known_error": "In our tests on 61 crystals, our DFT code and VASP agreed within 0.05 eV on a centre and 1 point on a share nine times in ten, but another choice of orbitals often changes a share by 10 to 60% of itself, and typically moves a centre by 0.1 eV, or by 0.3 for an early metal's d and 0.7 for a metal's p."}, "notes": ["Our DFT code projects the states on free atoms' orbitals, made orthogonal by Löwdin's method, and our own script averages over energy, so counts and shares are approximate.", "A shell's centre is the mean energy of the middle 80% of its filled states, over all its element's atoms, and its marks are the means around their 10% and 90% points. Its count includes its share of the bonds, so a formally empty shell has one too.", "In our tests against measurement (in arXiv:1505.05245 and arXiv:2007.11150), r²SCAN put the d states of Zn and Cd 1.6 to 3.2 eV too high.", "Energies are from the Fermi level, and states are counted down to −17 eV. A shell may have gaps between its marks, so its centre is a mean and needn't be a level. Weight in a distant band can pull a mark far out, and the centre too.", "Densities of states are of both spins, and are converged to about 5%, except beside narrow peaks and in dips. Those at the Fermi level are averaged over about 0.1 eV, so beside a steep edge they take in its tail.", "The rest of the states lies in shells that aren't named, such as most elements' outer s, or in no orbital, as between the atoms. Most metals' empty p shells aren't projected on, so their neighbours' counts and shares take in part of that weight.", "The empty d shell of Ca is projected on for the shares, and not for the counts.", "The d shell of Ca is wide enough to take in part of the neighbours' states, so its weight at the Fermi level can be too high."], "structure": {"cell": {"a": 4.328, "c": 10.417}, "sites": [["Ca", "2g", 0, 0.5, 0.262], ["Zn", "1a", 0, 0, 0], ["Zn", "2g", 0, 0.5, 0.6306], ["Al", "1b", 0.5, 0.5, 0], ["Ge", "1c", 0.5, 0.5, 0.5], ["Ge", "1d", 0, 0, 0.5], ["Ge", "2g", 0, 0.5, 0.8639]], "relaxed_in": "r²SCAN", "starting_structure": "a calculated one from the Alexandria database"}, "values": {"filled_shells": {"Zn 3d": {"electrons_per_atom": 9.9, "centre_eV": -8.13, "lower_mark_eV": -8.4, "upper_mark_eV": -7.8}, "Al 3p": {"electrons_per_atom": 2.2, "centre_eV": -5.25, "lower_mark_eV": -10.3, "upper_mark_eV": -1.8}, "Ge 4s": {"electrons_per_atom": 1.6, "centre_eV": -8.96, "lower_mark_eV": -11.4, "upper_mark_eV": -3.5}, "Ge 4p": {"electrons_per_atom": 3.7, "centre_eV": -3.44, "lower_mark_eV": -7.3, "upper_mark_eV": -1.1}}, "states_at_the_fermi_level_per_eV_per_atom": 0.16, "mean_states_per_eV_per_atom_in_ranges_from_the_fermi_level": {"−1.5 to 0 eV": 0.24, "−0.3 to 0 eV": 0.21, "0 to 0.3 eV": 0.14, "0 to 1.5 eV": 0.37}, "shares_at_the_fermi_level_percent": {"Ge 4p": 40, "Ca 3d": 15, "Ge 4s": 11, "Al 3p": 8, "Zn 3d": 1, "the rest": 23}, "states_at_the_fermi_level_per_eV_per_atom_of_its_element": {"Ca 3d": 0.12, "Zn 3d": 0.007, "Al 3p": 0.13, "Ge 4s": 0.044, "Ge 4p": 0.16}}, "ground_state": {"method": "r²SCAN", "program": "our DFT code", "energy_above_hull_meV_per_atom": 59, "magnetic_order": "none"}, "notes_on_the_results": {"notes": ["Within 1.5 eV of the Fermi level the density of states, per eV and atom and averaged over about 0.1 eV, is highest (0.63) at +1.40 eV. Within 1.5 eV of the Fermi level it is lowest (0.13) at +0.10 eV."]}, "run_times": {"this_property": ["Our DFT code, r²SCAN single point with density of states, 2 runs (10 atoms, 256 k-points, 1,575-point k-mesh for the density of states): 24 to 25 s each on 16 vCPUs (AMD EPYC).", "Of these, the runs added for the analysis of the shells (methods run: r²SCAN) used 6.7 vCPU-minutes.", "Of these, the runs added for the analysis of the Fermi level (methods run: r²SCAN) used 6.4 vCPU-minutes.", "A calculation may also rest on runs that weren't added for it."]}}